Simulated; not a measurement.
{"formula": "Pd12Pt3Au", "space_group": "P4/mmm", "property": "relaxed structure and formation energy", "method": {"name": "r²SCAN", "program": "dft", "known_error": "On alloys and other crystals with few anions or none in our tests, it missed measured formation enthalpies by 0.05 eV per atom and volumes by 1.5% on average. Its competing phases and elements may have used any of our builds. Put on one zero, their energies agreed within 0.13 meV per atom in nine of ten, but about one magnetic run in fifty ended in another state."}, "notes": ["A learned potential took the relaxation's first steps, and DFT finished it. No distortion of lower symmetry was looked for, except any that an order of spins or orbitals brings, so the crystal may be unstable against one.", "The values with spin–orbit coupling rest on a further run, with no atom moved and the spins started along c. All the others leave it out.", "The hull is built from a list of measured and predicted phases of these elements, in the same method. Most of those were relaxed by a learned potential and then loosely by DFT, which in a few left the potential's cell as it was.", "In our tests the cohesive energies of 22 transition metals missed by 0.4 eV per atom on average, and a compound carries its elements' errors in proportion.", "The states at the Fermi level are averaged over about 0.1 eV.", "A label such as Pd1 counts that element's sites, in the structure's order.", "The formation energy is relative to fcc Pd (ferromagnetic in r²SCAN, unlike the real metal; the moments lower that metal by about 10 meV per Pd atom), fcc Pt and fcc Au.", "Our list of phases has no other structure of this formula, so none was compared.", "The magnetic orders were compared without spin–orbit coupling, which is strong on Pt, and can change which is lowest."], "caution": "Some of these results are doubtful; see the notes after them.", "structure": {"cell": {"a": 3.93, "c": 15.7}, "sites": [["Pd", "1a", 0, 0, 0], ["Pd", "1b", 0, 0, 0.5], ["Pd", "2g", 0, 0, 0.2483], ["Pd", "4i", 0, 0.5, 0.1243], ["Pd", "4i", 0, 0.5, 0.3719], ["Pt", "1c", 0.5, 0.5, 0], ["Pt", "2h", 0.5, 0.5, 0.2477], ["Au", "1d", 0.5, 0.5, 0.5]], "relaxed_in": "r²SCAN", "before_relaxation": {"source": "a calculated one from the Alexandria database", "space_group": "P4/mmm", "cell": {"a": 3.97, "c": 15.805}, "sites": [["Pd", "1a", 0, 0, 0], ["Pd", "1b", 0, 0, 0.5], ["Pd", "2g", 0, 0, 0.2482], ["Pd", "4i", 0, 0.5, 0.1239], ["Pd", "4i", 0, 0.5, 0.3718], ["Pt", "1c", 0.5, 0.5, 0], ["Pt", "2h", 0.5, 0.5, 0.2472], ["Au", "1d", 0.5, 0.5, 0.5]]}}, "values": {"formation_energy_eV_per_atom": -0.027, "energy_above_hull_meV_per_atom": 7, "cohesive_energy_eV_per_atom": 4.38, "band_gap_eV": 0.0, "states_at_fermi_level_per_eV_per_atom": 1.33, "unenhanced_sommerfeld_coefficient_mJ_per_K2_per_mol_of_atoms": 3.14, "density_g_per_cm3": 14.1, "volume_Å3_per_atom": 15.16, "magnetic_order": "ferromagnetic", "kind_of_order_is_decided_in_this_method": false, "net_moment_μB_per_formula_unit": 5.43, "formation_energy_with_spin_orbit_eV_per_atom": -0.034, "band_gap_with_spin_orbit_eV": 0.0, "states_at_fermi_level_with_spin_orbit_per_eV_per_atom": 1.44, "dimensions_of_bonding": 3, "is_polar": false, "nearest_neighbours_Å": {"Pd–Pd": 2.76, "Pd–Pt": 2.76, "Pd–Au": 2.78}, "neighbours": {"Pd1, Pd3 and Pd4": "8 Pd at 2.76 to 2.78 Å and 4 Pt at 2.76 to 2.78 Å [cuboctahedron]", "Pd2": "4 Au at 2.78 Å and 8 Pd at 2.81 Å [cuboctahedron]", "Pd5": "8 Pd (2 at 2.76, 4 at 2.78 and 2 at 2.81 Å), 2 Pt at 2.77 Å and 2 Au at 2.81 Å [cuboctahedron]", "Pt1 and Pt2": "12 Pd at 2.76 to 2.78 Å [cuboctahedron]", "Au": "12 Pd (4 at 2.78 and 8 at 2.81 Å) [cuboctahedron]"}, "shortest_distances_of_other_pairs_Å": {"Pt–Pt": 3.89, "Au–Au": 3.93, "Pt–Au": 3.96}, "lowest_mixture_of_other_formulas": [{"formula": "Pd3Pt", "space_group": "Cmmm", "share_of_atoms": 0.625, "formation_energy_eV_per_atom": -0.026, "structure_is_by_analogy": true}, {"formula": "Pd7Pt", "space_group": "Fm-3m", "share_of_atoms": 0.25, "formation_energy_eV_per_atom": -0.015, "structure_is_from": "Alexandria"}, {"formula": "PdAu", "space_group": "I4_1/amd", "share_of_atoms": 0.125, "formation_energy_eV_per_atom": -0.111, "structure_is_from": "our own calculations"}], "energy_above_that_mixture_meV_per_atom": 7}, "notes_on_the_results": {"notes": ["The relaxed crystal is itself among the listed phases, one from Alexandria.", "The magnetic order is undecided, since the lowest states are too close to rank with confidence. DFT often gives a metal weak moments that the real one lacks, so this one's may not be real.", "Spin–orbit coupling takes its largest spin moment from 0.45 to 0.30 μB."]}, "run_times": {"relaxation_and_ground_state": ["The learned potential PET-MAD, first guess at the structure, which DFT may not use (16 atoms): 16 s on 4 vCPUs (AMD EPYC).", "r²SCAN single point, 3 runs (16 atoms): from 15 s (32 k-points, spin-polarised) to 22 s (196 k-points, spin-polarised, light settings) on 4 vCPUs (AMD EPYC), summing to 53 s.", "r²SCAN single point, 17 runs: from 9 s (16 atoms, 243 k-points, spin-polarised, light settings) to 4.0 min (32 atoms, 576 k-points, spin-polarised) on 16 vCPUs, summing to 10 min.", "r²SCAN relaxation, 5 runs: from 22 s (16 atoms, 196 k-points, spin-polarised, 4 steps) to 2.4 min (32 atoms, 576 k-points, spin-polarised, 4 steps) on 16 vCPUs, summing to 5.5 min.", "r²SCAN single point with band energies (16 atoms, 1,152 k-points, bands at 111 k-points, spin-polarised): 56 s on 16 vCPUs (AMD EPYC).", "r²SCAN single point with density of states (16 atoms, 98 k-points, 784-point k-mesh for the density of states, spin-polarised): 19 s on 16 vCPUs (AMD EPYC).", "r²SCAN+SOC single point with density of states (16 atoms, 98 k-points, 784-point k-mesh for the density of states): 65 s on 16 vCPUs (AMD EPYC).", "Together these used 4.9 vCPU-hours."]}}